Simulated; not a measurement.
{"formula": "Fe2Ni3Pt3", "space_group": "Pmmm", "property": "orbital make-up of the electronic states", "method": {"name": "r²SCAN, with Löwdin's projections of the states", "program": "our DFT code", "known_error": "In our tests on 61 crystals, our DFT code and VASP agreed within 0.05 eV on a centre and 1 point on a share nine times in ten, but another choice of orbitals often changes a share by 10 to 60% of itself, and typically moves a centre by 0.1 eV, or by 0.3 for an early metal's d and 0.7 for a metal's p."}, "notes": ["Our DFT code projects the states on free atoms' orbitals, made orthogonal by Löwdin's method, and our own script averages over energy, so counts and shares are approximate.", "A shell's centre is the mean energy of the middle 80% of its filled states, over all its element's atoms, and its marks are the means around their 10% and 90% points. Its count includes its share of the bonds, so a formally empty shell has one too.", "Energies are from the Fermi level, and states are counted down to −12 eV. A shell may have gaps between its marks, so its centre is a mean and needn't be a level. Weight in a distant band can pull a mark far out, and the centre too.", "Densities of states are of both spins, and are converged to about 5%, except beside narrow peaks and in dips. Those at the Fermi level are averaged over about 0.1 eV, so beside a steep edge they take in its tail.", "The rest of the states lies in shells that aren't named, such as most elements' outer s, or in no orbital, as between the atoms. Most metals' empty p shells aren't projected on, so their neighbours' counts and shares take in part of that weight.", "These states are calculated without spin–orbit coupling, which would split Pt 5d.", "The remaining notes are on the crystal's structure and ground state.", "r²SCAN puts the magnetic metals Cr, Fe and Co too low in energy beside many of their compounds, so one that has been made can seem unstable, most of all where that element is among its competing phases.", "r²SCAN can give a metal moments that are too large, or that the real one lacks, and can choose the wrong order."], "structure": {"cell": {"a": 3.643, "b": 3.767, "c": 7.525}, "sites": [["Fe", "2q", 0, 0, 0.2399], ["Ni", "1b", 0.5, 0, 0], ["Ni", "1e", 0, 0.5, 0], ["Ni", "1g", 0, 0.5, 0.5], ["Pt", "1d", 0.5, 0, 0.5], ["Pt", "2t", 0.5, 0.5, 0.2403]], "relaxed_in": "r²SCAN", "starting_structure": "a calculated one from the Alexandria database"}, "values": {"filled_shells": {"Fe 3d": {"electrons_per_atom": 6.4, "centre_eV": -4.02, "lower_mark_eV": -6.0, "upper_mark_eV": -1.4}, "Ni 3d": {"electrons_per_atom": 8.8, "centre_eV": -2.27, "lower_mark_eV": -4.5, "upper_mark_eV": -0.9}, "Pt 5d": {"electrons_per_atom": 9.0, "centre_eV": -3.98, "lower_mark_eV": -6.2, "upper_mark_eV": -1.4}}, "states_at_the_fermi_level_per_eV_per_atom": 0.56, "mean_states_per_eV_per_atom_in_ranges_from_the_fermi_level": {"−1.5 to 0 eV": 1.06, "−0.3 to 0 eV": 0.47, "0 to 0.3 eV": 0.67, "0 to 1.5 eV": 0.95}, "shares_at_the_fermi_level_percent": {"Ni 3d": 49, "Pt 5d": 18, "Fe 3d": 18, "the rest": 14}, "states_at_the_fermi_level_per_eV_per_atom_of_its_element": {"Fe 3d": 0.41, "Ni 3d": 0.72, "Pt 5d": 0.27}}, "ground_state": {"method": "r²SCAN", "program": "our DFT code", "energy_above_hull_meV_per_atom": 8, "magnetic_order": "ferromagnetic"}, "notes_on_the_results": {"notes": ["Within 1.5 eV of the Fermi level the density of states, per eV and atom and averaged over about 0.1 eV, is highest (2.02) at the lower end of that range. Within 1.5 eV of the Fermi level it is lowest (0.42) at −0.30 eV."]}, "run_times": {"this_property": ["Our DFT code, r²SCAN single point with density of states (8 atoms, 500 k-points, 2,754-point k-mesh for the density of states, spin-polarised): 67 s on 16 vCPUs (AMD EPYC)."]}}